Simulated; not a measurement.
{"formula": "Ca3SeS2", "space_group": "P-3m1", "property": "band gap under pressure", "method": {"name": "r²SCAN, from cells of slightly less and more volume with the shape and atoms relaxed, at 0 K", "program": "dft", "known_error": "In our tests of r²SCAN on nine mostly stiff crystals without moments, the gap's dE/d ln V was on average 1.0 eV from the measured one and its dE/dP 7 meV per GPa, though a soft crystal's error per GPa can be many times that."}, "notes": ["The remaining notes are on the crystal's structure and ground state.", "The gap in r²SCAN is typically 20 to 30% too narrow, by our tests."], "structure": {"cell": {"a": 4.083, "c": 10.008}, "sites": [["Ca", "1a", 0, 0, 0], ["Ca", "2d", "1/3", "2/3", 0.3255], ["Se", "1b", 0, 0, 0.5], ["S", "2d", "1/3", "2/3", 0.8372]], "relaxed_in": "r²SCAN", "starting_structure": "a calculated one from the Open Quantum Materials Database"}, "values": {"gap_slope_with_pressure_meV_per_GPa": -41.6, "gap_slope_with_log_volume_eV": 2.41, "least_direct_gap_slope_with_log_volume_eV": 1.47, "hydrostatic_bulk_modulus_GPa": 58.0}, "ground_state": {"method": "r²SCAN", "program": "dft", "energy_above_hull_meV_per_atom": 7, "band_gap_eV": 2.56, "magnetic_order": "none"}, "notes_on_the_results": {"notes": ["With 2% less and more volume (steps of 0.02 in ln V), and the shape and atoms relaxed, the pressure changes by +1.21 and −1.11 GPa, which is a bulk modulus of 58.0 GPa. Each 1% of volume changes a by 0.34% and c by 0.33%.", "The r²SCAN gap changes by −50 meV when squeezed and by +47 meV when stretched, so dE/d ln V is 2.41 eV and dE/dP is −41.6 meV per GPa.", "The least direct gap changes by −31 meV when squeezed and by +28 meV when stretched, so its dE/d ln V is 1.47 eV and its dE/dP is −25.3 meV per GPa."]}, "run_times": {"this_property": ["r²SCAN relaxation in a fixed cell, 5 runs (6 atoms, 243 k-points): from 8 s (1 step) to 12 s (2 steps) on 4 vCPUs (AMD EPYC), summing to 50 s.", "r²SCAN single point with band energies, 3 runs (6 atoms, 72 k-points, bands at 34 k-points): 7 s each on 4 vCPUs (AMD EPYC), summing to 21 s.", "Together these used 4.7 vCPU-minutes."]}}